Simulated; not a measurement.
{"formula": "C15H12O2", "space_group": "P2_1", "property": "spin–orbit splittings at the band edges", "method": {"name": "r²SCAN with spin–orbit coupling", "program": "dft", "known_error": "In our tests on 11 semiconductors with no atom heavier than tellurium, r²SCAN's split-off energies were typically 5% under the measured ones (in Carrier and Wei, arXiv:cond-mat/0403409), while its gaps are usually too narrow, and its spin splittings have had only one test against measurement (Sakano et al., arXiv:1205.3005)."}, "notes": ["The bands, and so the gap, were made self-consistent with spin–orbit coupling, with no atom moved.", "Coordinates of k are in the reciprocal axes of the conventional cell.", "The remaining notes are on the crystal's structure and ground state.", "In a crystal of molecules, the gap in r²SCAN+rVV10 was typically 35 to 45% narrower than by G₀W₀ in our tests."], "values": {"r²SCAN_gap_without_the_coupling_eV": 4.12, "r²SCAN_gap_with_the_coupling_eV": 4.12, "valence_top_at": "near k = (0.5, 0, −0.33)", "conduction_bottom_at": "zone-boundary point k = (0, 0, 0.5)", "valence_spin_splitting_meV": 0, "valence_spin_splitting_coefficient_α_eV_Å": "under 0.05", "conduction_spin_splitting_meV": 0, "conduction_spin_splitting_coefficient_α_eV_Å": "under 0.05"}, "structure": {"cell": {"a": 5.493, "b": 7.577, "c": 12.745, "beta": 93.88}, "sites": [["C", "2a", 0.0094, 0, 0.4621], ["C", "2a", 0.0156, 0.9548, 0.268], ["C", "2a", 0.0514, 0.8032, 0.1947], ["C", "2a", 0.0741, 0.0268, 0.8884], ["C", "2a", 0.1119, 0.163, 0.8184], ["C", "2a", 0.1085, 0.9861, 0.5649], ["C", "2a", 0.1132, 0.1221, 0.2171], ["C", "2a", 0.1295, 0.929, 0.3788], ["C", "2a", 0.1318, 0.5288, 0.0535], ["C", "2a", 0.2511, 0.8039, 0.1332], ["C", "2a", 0.2951, 0.6687, 0.0636], ["C", "2a", 0.3319, 0.9025, 0.5862], ["C", "2a", 0.3514, 0.8424, 0.4009], ["C", "2a", 0.3655, 0.1, 0.1818], ["C", "2a", 0.4522, 0.8298, 0.5038], ["H", "2a", -0.0053, 0.1528, 0.1468], ["H", "2a", 0.0093, 0.0405, 0.6281], ["H", "2a", 0.1119, 0.2363, 0.2691], ["H", "2a", 0.1643, 0.566, 0.5537], ["H", "2a", 0.18, 0.4746, 0.7261], ["H", "2a", 0.1653, 0.4225, -0.0007], ["H", "2a", 0.2051, 0.92, 0.8969], ["H", "2a", 0.2726, 0.1619, 0.7734], ["H", "2a", 0.4089, 0.8896, 0.6665], ["H", "2a", 0.3762, 0.2608, 0.4806], ["H", "2a", 0.445, 0.7811, 0.3379], ["H", "2a", 0.4535, 0.6752, 0.0177], ["O", "2a", 0.4214, 0.9403, 0.1397], ["O", "2a", 0.4778, 0.7117, 0.8152]], "relaxed_in": "r²SCAN+rVV10", "starting_structure": "a measured one from the Crystallography Open Database"}, "ground_state": {"method": "r²SCAN+rVV10", "program": "dft", "energy_above_hull_meV_per_atom": 177, "magnetic_order": "none"}, "notes_on_the_results": {"notes": ["Without the coupling, neither edge is a threefold level that lies clear of the other bands, so no split-off energy is given.", "Spins at the valence edge: the band's two branches lie within 1 meV of each other. Near the zone-boundary point k = (0.5, 0, −0.5) they have no splitting that is linear in k, or one with a coefficient under 0.05 eV Å.", "Spins at the conduction edge: the band's two branches lie within 1 meV of each other. Near the zone-boundary point k = (0, 0, 0.5) they have no splitting that is linear in k, or one with a coefficient under 0.05 eV Å.", "The remaining notes are on the crystal's structure and ground state.", "Its volume ends 8% smaller than in the measured structure from which it began. The calculation leaves out thermal and zero-point expansion."]}, "run_times": {"this_property": ["r²SCAN single point, 2 runs (58 atoms): 13 s (24 k-points) and 16 s (72 k-points) on 16 vCPUs (AMD EPYC).", "r²SCAN single point with band energies, 2 runs (58 atoms, 24 k-points): 17 s (bands at 22 k-points) and 28 s (bands at 56 k-points) on 16 vCPUs (AMD EPYC).", "r²SCAN+SOC single point with band energies (58 atoms, 24 k-points, with a search for the band edges over many further k-points): 96 s on 16 vCPUs (AMD EPYC).", "Together these used 45 vCPU-minutes."]}}